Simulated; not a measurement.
{"material": "amorphous SiO₂/largely crystalline HfO₂ with an oxide layer of B", "family": "dipole layers between amorphous silica and largely crystalline hafnia", "design": {"dopant": "B", "codopant": null, "share": 50}, "added_cations_1e14_per_cm2": {"B": 7.26}, "method": "Learned potentials made this structure. NEP89 quenched the two films, and PET-MAD relaxed them, and then, with every mass set to 25 u, melted the middle of the stack at 5000 K, held it at 3200 K for 4.5 ps, cooled it to 1400 K in 9 ps and then to 100 K, and relaxed it. r²SCAN at 500 eV (PAW, Γ point, dipole correction) then relaxed it for up to 12 steps, towards 0.12 eV/Å. Atoms tagged 0 stayed where the potentials put them, and those tagged 2 moved as one body. A threshold shift is the vacuum step of a blank, which is the same stack with a layer of HfO₂, less this stack's.", "check_against_measurements": "This method missed its check: for six elements, differences between mean shifts were 0.32 V off, where 0.25 was allowed and predicting no change gives 0.44. That supports a large change's direction, and not its size. The other quantities are unchecked. No measured shift was compared for B.", "limits": "There is no silicon channel, gate metal or fixed charge, and the layer was put at the interface by hand. The potentials have no explicit long-range electrostatics. PET-MAD's energies favour large dipoles more than r²SCAN's do, so it probably exaggerates differences between layers. The slab's free faces can set its gap.", "note": "This is one small glass. Its step scatters by about 0.8 V from glass to glass, so only the mean of many is a prediction. A state's shares are as the DFT code divides it among the atoms, and another division would give other shares.", "caution": "Some of these results are doubtful; see the notes after them.", "zero_of_the_shifts": "The blank only adds HfO₂ to HfO₂, which should shift nothing, yet its vacuum step lies 0.26 ± 0.05 V from that of the stack with no layer, for an unknown cause. So the zero of these shifts is unsure by about that much, and those from the blank were mostly more negative than the measured ones. This layer's mean shift is negative from the blank and positive from the stack with no layer, so the calculation doesn't show which way it moves a threshold.", "threshold_shift_of_all_cells_V": {"mean": -0.07, "standard_error": 0.08, "cells": 127, "mean_from_the_stack_with_no_layer": 0.189}, "r2SCAN": {"vacuum_step_hafnia_less_silica_eV": -1.22, "slab_gap_eV": 4.559, "highest_filled_state_shares": {"O": 0.95, "Si": 0.0, "Hf": 0.04, "B": 0.01}, "lowest_empty_state_shares": {"O": 0.41, "Si": 0.0, "Hf": 0.59, "B": 0.0}, "threshold_shift_V": 0.254, "largest_force_left_eV_per_angstrom": 0.188, "dopants": {"B": {"effective_coordination_number": 2.97, "oxygen_bond_angstrom": 1.37, "share_of_its_oxygens_on_Si": 0.42, "share_of_its_oxygens_on_Hf": 0.42}}, "Si_O_Si_bridges": 44, "oxygens_on_one_Si": 8, "O_O_bonds": 0}, "HSE06_on_that_structure": {"vacuum_step_hafnia_less_silica_eV": -1.295, "slab_gap_eV": 5.665}, "structure_from_the_learned_potentials": {"cell_angstrom": [10.5, 10.5, 29.0], "elements": "O Si Si Si O O O Si O O O O O O O Si O O Si Si O O Si O O Si O O Si O Si O Si O Si O O O Si O O O O O Si Si O O O Si O O O O Si O O Si O O O O O Si O Si O Si Si Si O O O O Hf O O O Hf Hf O Hf O Hf Hf O O Hf O O O O Hf O O O O Hf Hf O O O Hf O O Hf O O O O Hf O Hf Hf O O Hf Hf Hf O O O O O O O O O Hf O O Hf Hf Hf Hf O O O O Hf O O O O B O O O O O B O B O B O O B B O O B O B", "tags": "00010101100101010011101101110001011110000001000010010101011110101100010112121211111222221212111212222222112122211212121121221211112122121122211111111111111111111111", "positions_angstrom": [[7.743, 0.365, 5.793], [9.655, 6.299, 8.411], [7.18, 1.645, 6.668], [8.125, 5.666, 10.75], [1.966, 5.513, 5.995], [2.675, 3.988, 9.924], [10.245, 7.582, 7.626], [2.219, 9.364, 10.581], [1.617, 9.088, 13.958], [6.762, 8.245, 5.598], [7.498, 1.3, 8.246], [0.796, 10.127, 10.9], [8.402, 5.485, 7.761], [5.952, 10.339, 12.461], [0.429, 5.288, 8.333], [8.894, 7.286, 13.184], [3.124, 0.401, 7.019], [3.268, 7.054, 7.757], [1.533, 7.798, 12.949], [1.915, 3.539, 11.274], [6.525, 5.637, 10.611], [9.973, 4.476, 6.041], [5.338, 6.588, 11.159], [3.89, 9.657, 13.89], [5.882, 6.712, 7.586], [9.467, 3.267, 11.282], [5.938, 8.063, 11.298], [7.373, 10.002, 10.324], [1.796, 0.036, 7.889], [5.55, 1.588, 6.468], [4.544, 6.226, 8.344], [2.042, 7.987, 11.401], [3.195, 3.532, 8.436], [9.044, 6.691, 9.861], [3.246, 2.716, 13.716], [1.771, 1.93, 11.209], [2.038, 2.108, 14.633], [1.057, 1.199, 8.784], [6.973, 10.341, 8.795], [4.412, 6.795, 5.459], [4.245, 4.676, 7.961], [9.366, 8.758, 5.607], [4.045, 2.17, 8.544], [4.65, 6.177, 12.55], [7.913, 9.271, 6.187], [8.308, 4.665, 6.364], [7.144, 5.593, 5.56], [2.264, 9.379, 8.934], [2.747, 3.824, 12.634], [2.872, 6.86, 6.179], [5.365, 10.351, 8.437], [4.342, 6.55, 9.907], [7.734, 9.245, 7.836], [3.532, 10.096, 11.237], [6.051, 6.814, 5.974], [9.723, 1.808, 10.615], [7.751, 3.126, 6.338], [6.909, 9.268, 11.714], [8.395, 6.036, 12.292], [8.258, 4.783, 15.99], [2.495, 6.64, 13.535], [1.903, 3.441, 7.424], [8.551, 4.167, 10.332], [0.908, 4.65, 6.901], [0.385, 4.081, 11.41], [4.347, 0.021, 12.597], [0.64, 10.018, 6.918], [0.274, 8.526, 6.427], [4.538, 0.976, 7.586], [0.658, 1.132, 10.354], [1.712, 7.989, 5.789], [8.105, 8.651, 12.658], [0.871, 9.24, 17.895], [2.206, 5.846, 21.72], [10.16, 2.335, 19.294], [10.179, 2.351, 21.513], [8.652, 6.86, 14.724], [2.206, 9.346, 21.723], [4.85, 2.392, 19.423], [4.83, 5.803, 19.475], [3.447, 5.924, 17.934], [9.933, 6.008, 19.308], [1.204, 2.319, 17.917], [3.672, 9.345, 23.12], [6.336, 0.602, 22.018], [7.452, 2.353, 21.721], [4.924, 5.851, 21.536], [6.336, 7.6, 22.019], [0.792, 4.066, 19.837], [4.967, 0.599, 23.493], [4.314, 6.242, 14.903], [7.782, 4.102, 23.537], [10.107, 9.385, 19.467], [6.046, 4.016, 19.932], [6.544, 5.762, 18.372], [7.449, 9.352, 21.723], [4.049, 1.571, 12.929], [3.672, 2.345, 23.12], [8.929, 2.35, 23.101], [10.221, 7.6, 23.468], [7.781, 0.603, 23.536], [10.177, 5.849, 21.513], [3.671, 5.845, 23.118], [4.924, 9.351, 21.537], [0.846, 7.61, 19.91], [2.127, 0.316, 17.603], [2.524, 7.595, 23.537], [8.737, 2.393, 17.811], [2.524, 4.095, 23.536], [4.967, 7.597, 23.493], [1.092, 0.595, 22.001], [8.808, 7.793, 19.303], [2.268, 7.539, 18.399], [1.092, 4.095, 21.998], [0.924, 5.859, 17.946], [2.524, 0.595, 23.541], [7.443, 4.04, 17.681], [8.929, 5.849, 23.101], [2.178, 4.189, 18.209], [6.162, 2.369, 17.797], [10.222, 4.097, 23.469], [8.814, 4.412, 19.156], [10.22, 0.6, 23.469], [4.967, 4.099, 23.494], [6.043, 7.697, 19.78], [4.925, 2.352, 21.537], [6.042, 0.651, 19.87], [8.822, 0.432, 19.393], [4.794, 9.384, 19.369], [3.615, 0.836, 18.923], [2.207, 2.344, 21.722], [7.162, 7.586, 17.904], [1.091, 7.596, 21.998], [8.928, 9.35, 23.101], [7.417, 0.753, 18.021], [7.451, 5.851, 21.721], [3.536, 4.003, 19.642], [6.11, 7.05, 16.226], [7.782, 7.6, 23.535], [6.336, 4.101, 22.019], [10.177, 9.35, 21.513], [3.428, 9.104, 17.885], [0.828, 0.604, 19.839], [3.595, 3.312, 16.986], [9.15, 0.97, 15.584], [8.564, 3.014, 12.624], [4.287, 3.437, 14.708], [0.058, 1.088, 15.59], [8.441, 1.722, 14.652], [10.442, 2.77, 13.925], [2.688, 9.698, 14.576], [5.446, 4.71, 16.298], [0.693, 1.978, 14.734], [2.578, 10.324, 15.765], [4.406, 3.79, 16.012], [6.332, 9.476, 17.92], [3.582, 7.578, 19.873], [5.342, 6.044, 15.786], [3.833, 6.358, 13.639], [8.857, 6.762, 17.083], [10.475, 7.434, 12.943], [9.098, 2.525, 13.764], [8.48, 0.144, 16.414], [8.597, 6.105, 15.88]]}, "structure_after_r2SCAN": {"cell_angstrom": [10.5, 10.5, 29.0], "elements": "O Si Si Si O O O Si O O O O O O O Si O O Si Si O O Si O O Si O O Si O Si O Si O Si O O O Si O O O O O Si Si O O O Si O O O O Si O O Si O O O O O Si O Si O Si Si Si O O O O Hf O O O Hf Hf O Hf O Hf Hf O O Hf O O O O Hf O O O O Hf Hf O O O Hf O O Hf O O O O Hf O Hf Hf O O Hf Hf Hf O O O O O O O O O Hf O O Hf Hf Hf Hf O O O O Hf O O O O B O O O O O B O B O B O O B B O O B O B", "tags": "00010101100101010011101101110001011110000001000010010101011110101100010112121211111222221212111212222222112122211212121121221211112122121122211111111111111111111111", "positions_angstrom": [[7.743, 0.365, 5.793], [9.655, 6.299, 8.411], [7.18, 1.645, 6.668], [8.196, 5.665, 10.835], [1.966, 5.513, 5.995], [2.679, 4.015, 9.913], [10.245, 7.582, 7.626], [2.375, 9.449, 10.565], [1.711, 9.059, 13.959], [6.762, 8.245, 5.598], [7.498, 1.3, 8.246], [0.934, 10.146, 10.952], [8.402, 5.485, 7.761], [6.08, 10.465, 12.409], [0.429, 5.288, 8.333], [9.103, 7.45, 13.034], [3.124, 0.401, 7.019], [3.268, 7.054, 7.757], [1.698, 7.827, 12.873], [1.983, 3.55, 11.29], [6.613, 5.702, 10.614], [9.973, 4.476, 6.041], [5.421, 6.65, 11.136], [3.963, 9.548, 13.589], [5.882, 6.712, 7.586], [9.547, 3.205, 11.41], [5.992, 8.13, 11.35], [7.434, 10.028, 10.29], [1.796, 0.036, 7.889], [5.55, 1.588, 6.468], [4.544, 6.226, 8.344], [2.367, 8.081, 11.405], [3.195, 3.532, 8.436], [9.112, 6.636, 9.893], [3.519, 2.905, 13.724], [1.85, 1.946, 11.213], [2.382, 2.569, 14.868], [1.057, 1.199, 8.784], [6.973, 10.341, 8.795], [4.412, 6.795, 5.459], [4.245, 4.676, 7.961], [9.366, 8.758, 5.607], [4.045, 2.17, 8.544], [4.723, 6.164, 12.486], [7.913, 9.271, 6.187], [8.308, 4.665, 6.364], [7.144, 5.593, 5.56], [2.264, 9.379, 8.934], [2.893, 3.869, 12.589], [2.872, 6.86, 6.179], [5.365, 10.351, 8.437], [4.418, 6.602, 9.893], [7.734, 9.245, 7.836], [3.685, 10.299, 11.08], [6.051, 6.814, 5.974], [9.797, 1.796, 10.648], [7.751, 3.126, 6.338], [6.993, 9.338, 11.69], [8.461, 6.13, 12.354], [8.627, 5.123, 15.742], [2.588, 6.627, 13.493], [1.903, 3.441, 7.424], [8.556, 4.122, 10.562], [0.908, 4.65, 6.901], [0.446, 4.057, 11.503], [4.47, 0.114, 12.491], [0.64, 10.018, 6.918], [0.274, 8.526, 6.427], [4.538, 0.976, 7.586], [0.734, 1.134, 10.373], [1.712, 7.989, 5.789], [8.261, 8.776, 12.541], [1.239, 9.7, 17.497], [2.518, 6.399, 21.268], [10.469, 2.912, 18.886], [10.491, 2.904, 21.061], [9.064, 7.255, 14.622], [2.519, 9.9, 21.271], [5.082, 2.952, 18.93], [5.153, 6.357, 19.042], [3.809, 6.447, 17.509], [10.248, 6.548, 18.843], [1.552, 2.951, 17.548], [3.985, 9.898, 22.668], [6.649, 1.155, 21.566], [7.764, 2.906, 21.269], [5.236, 6.404, 21.084], [6.649, 8.153, 21.567], [1.14, 4.666, 19.426], [5.28, 1.152, 23.041], [4.523, 6.648, 14.782], [8.095, 4.655, 23.085], [10.362, 9.968, 18.971], [6.404, 4.494, 19.419], [6.926, 6.315, 18.036], [7.762, 9.905, 21.272], [4.138, 1.606, 13.02], [3.984, 2.898, 22.668], [9.241, 2.903, 22.649], [10.534, 8.154, 23.016], [8.093, 1.156, 23.084], [10.49, 6.402, 21.061], [3.983, 6.398, 22.666], [5.236, 9.904, 21.085], [1.129, 8.141, 19.458], [2.417, 0.801, 17.22], [2.836, 8.148, 23.085], [9.056, 2.793, 17.399], [2.837, 4.648, 23.084], [5.28, 8.15, 23.042], [1.405, 1.148, 21.549], [9.097, 8.365, 18.935], [2.583, 8.068, 17.974], [1.404, 4.648, 21.546], [1.276, 6.391, 17.517], [2.836, 1.148, 23.089], [7.732, 4.487, 17.448], [9.241, 6.402, 22.649], [2.504, 4.75, 17.861], [6.51, 2.802, 17.403], [10.535, 4.65, 23.017], [9.217, 4.82, 18.813], [10.532, 1.153, 23.017], [5.28, 4.652, 23.043], [6.358, 8.25, 19.343], [5.237, 2.905, 21.086], [6.342, 1.196, 19.452], [9.114, 1.084, 19.285], [5.076, 9.929, 18.94], [3.915, 1.318, 18.576], [2.519, 2.897, 21.271], [7.516, 8.135, 17.543], [1.404, 8.149, 21.547], [9.24, 9.903, 22.649], [7.731, 1.224, 17.868], [7.763, 6.404, 21.27], [3.854, 4.595, 19.316], [6.476, 7.486, 15.86], [8.094, 8.153, 23.083], [6.649, 4.654, 21.567], [10.49, 9.903, 21.061], [3.76, 9.634, 17.453], [1.166, 1.123, 19.305], [4.119, 3.723, 16.872], [9.728, 0.92, 15.813], [8.773, 2.794, 12.799], [4.664, 3.714, 14.535], [0.586, 1.296, 15.804], [8.928, 1.418, 14.787], [10.709, 2.819, 14.04], [2.832, 9.761, 14.367], [5.856, 5.13, 15.998], [1.07, 2.246, 14.9], [2.845, 10.626, 15.372], [4.857, 4.153, 15.81], [6.627, 10.01, 17.518], [3.899, 8.118, 19.442], [5.669, 6.475, 15.524], [3.958, 6.491, 13.568], [9.232, 7.06, 16.923], [10.652, 7.503, 12.611], [9.419, 2.351, 13.897], [9.227, 0.12, 16.788], [8.99, 6.42, 15.704]]}, "notes_on_the_results": {"known_limit": "The melt's height was fixed by an assumed volume for each oxide, mostly near its crystal's, so the added thickness largely repeats that input, and says little about which volumes suit a glass. Also, the blank's own HfO₂ opens about two Si–O–Si bridges a cell, and leaves about four more oxygens on one Si, so a gain in bridges against the blank needn't mean that a layer makes any. "}, "run_times": ["melt and quench of 2 cells with the learned potential PET-MAD, 64 runs (164 atoms): 2,351 to 4,803 s each on 4 vCPUs (AMD EPYC, Intel Xeon).", "r²SCAN relaxation, 128 runs (164 atoms): 96 to 655 s each on 16 vCPUs (AMD EPYC, Intel Xeon).", "HSE06 single point, 4 runs (164 atoms): 414 to 902 s each on 16 vCPUs (AMD EPYC, Intel Xeon)."]}